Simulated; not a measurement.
{"formula": "MgAl2Se2S2", "space_group": "R-3m", "property": "one free layer's structure and bands, and the energy to peel it off the crystal", "method": {"name": "r²SCAN+rVV10, with HSE06 for the gap that is marked so", "program": "dft", "known_error": "In our tests its exfoliation energies lay within the wide scatter of measurements for three crystals and 35% under the one measurement for a fourth, the gaps of 11 monolayers were on average a fifth narrower than tunnelling spectra give on a substrate (which itself narrows them), and the ionisation energies of three dichalcogenides were within 0.15 eV of the usual values on a substrate, so that with the narrow gaps their affinities came out 0.4 to 0.6 eV too large, while wide-gap BN's ionisation energy was 1.5 eV too small. Those tests were all without HSE06."}, "notes": ["The layer's values leave out spin–orbit coupling.", "The shortest contact between the crystal's layers is Se–Se.", "The layer was relaxed with about 14 Å of vacuum between its images, keeping its symmetry, and wasn't tested for distortions or unstable vibrations. Its cell is converged to about 0.3% by its stress, with any steps made between relaxations in fixed cells.", "The space group and the ground state are the bulk crystal's, as are the sizes of the errors in the later notes, though their warnings about the method hold for the layer too.", "The remaining notes are on the crystal's structure and ground state.", "The gap in r²SCAN+rVV10 is typically 20 to 30% too narrow, by our tests."], "caution": "Some of these results are doubtful; see the notes after them.", "structure": {"free_layer": {"layer_group_in_its_standard_setting": "p-3m1", "cell": {"a": 3.799, "b": 3.799, "gamma": 120.0}, "columns": ["element", "x", "y", "height_Å"], "atoms": [["Mg", 0.0, 0.0, 0.0], ["Al", 0.3333, 0.6667, -3.503], ["Al", 0.6667, 0.3333, 3.503], ["Se", 0.0, 0.0, -4.588], ["Se", 0.0, 0.0, 4.588], ["S", 0.3333, 0.6667, -1.341], ["S", 0.6667, 0.3333, 1.341]], "relaxed_in": "r²SCAN+rVV10"}, "bulk_crystal": {"cell": {"a": 3.799, "c": 37.658}, "sites": [["Mg", "3a", 0, 0, 0], ["Al", "6c", 0, 0, 0.2403], ["Se", "6c", 0, 0, 0.1218], ["S", "6c", 0, 0, 0.2977]], "relaxed_in": "r²SCAN+rVV10", "starting_structure": "a calculated one, made by putting other elements into a structure from the Materials Project or the Crystallography Open Database and relaxing it with the learned potential PET-OMat"}}, "values": {"exfoliation_energy_meV_per_Å2": 14.7, "exfoliation_energy_meV_per_atom": 26, "layer_band_gap_eV": 2.92, "layer_gap_is_direct": false, "layer_least_direct_gap_eV": 3.04, "layer_valence_top_at": "Γ", "layer_conduction_bottom_at": "M", "layer_band_gap_hse06_eV": 3.4, "layer_ionisation_energy_eV": 5.85, "layer_electron_affinity_eV": 2.93, "layer_magnetic_order": "none", "layer_thickness_between_outermost_nuclei_Å": 9.18, "layer_strain_when_freed_percent": 0.0, "layer_spacing_in_the_crystal_Å": 12.55, "shortest_contact_between_layers_Å": 4.03}, "ground_state": {"method": "r²SCAN+rVV10", "program": "dft", "energy_above_hull_meV_per_atom": 2, "magnetic_order": "none"}, "notes_on_the_results": {"notes": ["Where the edges lie is less sure than the gap, since other valleys may come close.", "In HSE06, by the DFT code, at the same positions and without spin–orbit coupling, the layer's gap is 3.40 eV, direct or nearly so. The crystal's gap in HSE06 is 3.29 eV."]}, "run_times": {"this_property": ["r²SCAN+rVV10 single point, 5 runs (7 atoms): from 4 s to 11 s (both of those: 108 k-points) on 4 vCPUs (AMD EPYC), summing to 35 s.", "r²SCAN+rVV10 relaxation in a fixed cell, 2 runs (7 atoms, 36 k-points, cell with vacuum): 9 s (2 steps) and 13 s (5 steps) on 4 vCPUs (AMD EPYC).", "r²SCAN+rVV10 single point with band energies, 6 runs (7 atoms, 36 k-points, cell with vacuum): from 5 s (bands at 18 k-points) to 16 s (bands at 50 k-points) on 4 vCPUs (AMD EPYC), summing to 53 s.", "HSE06 single point with band energies, 2 runs (7 atoms, bands at 2 k-points): 11 s (36 k-points, cell with vacuum) and 13 s (100 k-points) on 16 vCPUs (AMD EPYC).", "Together these used 14 vCPU-minutes."]}}